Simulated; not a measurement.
{"formula": "Gd2(C3H2O6)3·6H2O", "space_group": "R32", "property": "surface energy and band edges", "of": {"face": "(0 1 -1 5)", "terminations": ["H (out of H2O2), with H (out of CH2O2) at 0.20 Å, H (out of CH2O2) at 0.42 Å, O (out of H2O2) at 0.67 Å, HO (out of CHO2) at 1.23 Å, H (out of H2O2) at 1.47 Å, HO at 1.77 Å, 2 O (out of CHO2) at 1.93 Å, CH (out of CHO2) at 2.39 Å, Gd at 2.77 Å, HO2 (out of H2O2) at 2.91 Å, O at 3.03 Å, CO (out of CHO2) at 3.18 Å, C at 3.36 Å, H2O (out of H2O2) at 3.71 Å, CHO2 (out of CH2O2) at 3.87 Å, CHO2 (out of CH2O2) at 4.15 Å, HO2 (out of H2O2) at 4.32 Å and C at 4.68 Å beneath it as cut", "H (out of H2O2), with H (out of CH2O2) at 0.20 Å, H (out of CH2O2) at 0.42 Å, O (out of H2O2) at 0.67 Å, HO (out of CHO2) at 1.23 Å, H (out of H2O2) at 1.47 Å, HO at 1.77 Å, 2 O (out of CHO2) at 1.93 Å, C at 2.19 Å, CH (out of CHO2) at 2.39 Å, Gd at 2.78 Å, HO2 (out of H2O2) at 2.91 Å, O at 3.03 Å, CO (out of CHO2) at 3.18 Å, C at 3.36 Å, H2O (out of H2O2) at 3.71 Å, CHO2 (out of CH2O2) at 3.87 Å, CHO2 (out of CH2O2) at 4.15 Å, HO2 (out of H2O2) at 4.32 Å and C at 4.68 Å beneath it as cut"]}, "method": {"name": "r²SCAN+rVV10 on a slab", "program": "dft"}, "notes": ["The cut isn't flat, but goes round some atoms.", "The cut breaks 0.7 C–C (1.56 Å) and 0.7 C–O (1.39 Å) bonds per nm², besides 12.1 H···O (1.57 to 1.93 Å) hydrogen bonds, for the two new faces together.", "The slab's two sides differ, so its energy and stress are their means, and any pair of numbers is in the order of the terminations.", "The remaining notes are on the crystal's structure and ground state.", "The gap in r²SCAN+rVV10 is typically 20 to 30% too narrow, by our tests.", "r²SCAN+rVV10 can choose the wrong magnetic order, or give one to a crystal that really has none."], "caution": "Some of these results are doubtful; see the notes after them.", "structure": {"cell": {"a": 9.603, "c": 20.414}, "sites": [["Gd", "6c", 0, 0, 0.2322], ["H", "18f", 0.0282, 0.835, 0.6447], ["H", "18f", 0.0707, 0.5646, 0.7907], ["H", "18f", 0.0868, 0.8424, 0.8704], ["C", "9d", 0.4648, 0, 0], ["C", "18f", 0.0221, 0.3785, 0.0604], ["O", "18f", 0.0133, 0.8317, 0.151], ["O", "18f", 0.0377, 0.2702, 0.7613], ["O", "18f", 0.058, 0.4903, 0.2641], ["O", "18f", 0.0541, 0.856, 0.3193]], "relaxed_in": "r²SCAN+rVV10", "starting_structure": "a measured one from the Crystallography Open Database", "slab": {"atoms": 265, "thickness_A": 18.3, "surface_cell": {"a": 9.6, "b": 16.17, "gamma": 72.7}}}, "values": {"mean_surface_energy_J_per_m2": null, "ionisation_energy_eV": null, "electron_affinity_eV": null}, "ground_state": {"method": "r²SCAN+rVV10", "program": "dft", "energy_above_hull_meV_per_atom": 65, "magnetic_order": "ferromagnetic", "kind_of_order_is_decided_in_this_method": false}, "notes_on_the_results": {"notes": ["More than 3.5 Å below the face, neighbouring atoms move 0.9 Å against each other as the slab relaxes, so it may no longer be a piece of this crystal. So its figures are unreliable, and none is given as a value.", "The slab is bare and stoichiometric. A learned potential (PET-OMat, with Tb for Gd) chose its cut and starting positions, from which r²SCAN+rVV10 relaxed it, with its middle held.", "The remaining notes are on the crystal's structure and ground state.", "The magnetic order is undecided, since the lowest states are too close to rank with confidence.", "The gap depends on the order: in r²SCAN+rVV10 and on the same k-points, another state, with opposed spins and no net moment, has a gap that is 0.06 eV wider."], "on_the_method": {"known_error": "None applies, since it gives no value."}}, "run_times": {"this_property": ["The learned potential PET-OMat, first guess at the structure, which DFT may not use (53 atoms): 14 s on 4 vCPUs (Intel Xeon).", "The learned potential PET-OMat, screening and relaxations of candidate slabs, 6 runs: from 8 s (at most 96 atoms) to 17 min (at most 200 atoms, 8 faces) on 16 vCPUs, summing to 36 min.", "r²SCAN+rVV10 single point, 22 runs (spin-polarised): from 19 s (106 atoms, 4 k-points, cell with vacuum) to 18 min (159 atoms, 42 k-points, cell with vacuum) on 16 vCPUs, summing to 81 min.", "r²SCAN+rVV10 single point (265 atoms, 24 k-points, spin-polarised, cell with vacuum): 33 min on 32 vCPUs (Intel Xeon).", "r²SCAN+rVV10 relaxation in a fixed cell, 8 runs (spin-polarised, cell with vacuum): from 52 s (106 atoms, 4 k-points, 9 steps) to 26 min (159 atoms, 2 k-points, 39 steps) on 16 vCPUs, summing to 51 min.", "r²SCAN+rVV10 single point with band energies, 5 runs (spin-polarised): from 9 s (53 atoms, 16 k-points, bands at 1 k-point) to 14 min (265 atoms, 6 k-points, bands at 14 k-points, cell with vacuum) on 16 vCPUs, summing to 25 min.", "HSE06 single point with band energies (53 atoms, 16 k-points, bands at 2 k-points, spin-polarised): 3.5 min on 16 vCPUs (Intel Xeon).", "HSE06 single point, 3 runs (106 atoms, 4 k-points, spin-polarised, cell with vacuum): 2.9 to 3.8 min each on 16 vCPUs (AMD EPYC), summing to 10 min.", "Together these used 73 vCPU-hours.", "These runs were for 6 cuts of its faces together."]}}